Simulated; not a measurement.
{"step": "Zr(CH3O)(MeCp)2(CH3)* → Zr(CH3O)(MeCp)2(CH2)* + H*", "abbreviations": {"MeCp": "methylcyclopentadienyl, C6H7"}, "face": "ZrSi₂(021)", "about": "Part of a network of reactions for the thermal atomic layer deposition of ZrSi2 on itself. The slab was cut from the crystal at rev-vdW-DF2's lattice (a = 3.698, b = 14.789, c = 3.674 Å), and is 8.9 Å thick, with its lowest 56% of atoms held and Si outermost. In rev-vdW-DF2 it had the lowest surface energy, by only 2.8%, of 36 endings of 9 low-index faces that aren't polar, each in its smallest cell, at chemical potentials midway between those of the film's equilibria with its two neighbouring solids. In rev-vdW-DF2's tests of this slab with Cl, CO and an adatom, a finer k-mesh than the energies' moved an energy of adsorption by up to 0.02 eV (1.3%), a wider cell (where the site was the same) by 0.03 eV (2.3%), and more held layers by 0.10 eV (7.1%), where the percentages are of those energies' mean size. By rev-vdW-DF2's static energies this ending would take up more Si even at the film's Si-poor limit, so a lone fragment here binds to a face that would probably be partly covered.", "method": "Plane-wave PAW DFT in our DFT code. rev-vdW-DF2 made the structures and vibrations, from starts that learned potentials proposed, and r²SCAN+rVV10, optB88-vdW and RPBE are single points on those structures. optB88-vdW is close kin to rev-vdW-DF2, so their agreement shows little, and RPBE has no dispersion, so it binds large fragments too weakly. A star marks what is adsorbed. Each fragment is alone in its cell on a clean face, where a film that grows is crowded and rough. Energies are electronic, with no zero-point energy unless they say so. The slab is Zr30Si60, with its lowest 50 atoms held, in a cell of 1.53 nm² by 30 Å, with a dipole correction. Its k-mesh is 2×2 shifted for structures and 2×2 shifted for energies, which are extrapolated from a Gaussian smearing of 0.2 eV. Each energy had a search for lower electronic states. rev-vdW-DF2's also tested for a magnet, and the other methods have spin only where it found one. Wavenumbers are with the slab held still, so by the reduced mass the stretch of a bond to one of its atoms is too low, by up to about half where that atom is much the lighter. Reactants and products are each at their lowest found, and apart, from runs that aren't among those timed here. For a metal complex that any cycle doses, a whole silane, H2, O2, O3 and N2O, that is only among the forms in which it lands from the gas. Free molecules and solids were relaxed in rev-vdW-DF2 too, in cells and meshes of their own, and each method has one cutoff for them and the slab. Atoms count as bonded within 1.22 times the sum of their covalent radii plus 0.1 Å, and hollows of different stacking aren't told apart.", "search": "The learned potential PET-MAD began 18 scans and 40 guesses with the bonds half made, and refined the lowest, which it also tried at 24 other places. Another learned potential climbed from 32 copies of the lowest tops. DFT tried 4 of the lowest paths, and a lower one may exist. Moves between sites and conformers are taken to be faster than the step. One calculator jumped between all these structures, which is the likely cause of any warning on its trajectory's energy.", "known_errors": ["Against 15 barriers of small molecules on Ru, Rh, Ir and NiAl, derived from measurements (three are those of functionals that match molecular beams, one of them RPBE), the mean absolute error was 0.41 eV (46% of the mean size) in rev-vdW-DF2, 0.50 (55%) in r²SCAN+rVV10, 0.35 (39%) in optB88-vdW and 0.16 (18%) in RPBE. On average rev-vdW-DF2 put the 7 from the gas 0.56 eV (77%) too low, the 5 splittings on the surface 0.29 eV (31%) too low and the 3 recombinations 0.28 eV (22%) too high. In rev-vdW-DF2, 29 differences between them of over 0.2 eV (0.87 on average) were 58% off, and 86% had the right sign. So rev-vdW-DF2 missed our pass mark (0.2 eV and 25%, with differences under 50% off and 85% right in sign). RPBE met it. Trends between faces are barely tested. No measured case had a halogen, a precursor or a large ligand, or was on Mo or a silicide.", "In all 26 whole reactions that were checked against tabulated enthalpies (of metal halides, carbonyls and RuO₄), all four methods put the way from the gaseous precursor to the film too far uphill, by a mean 1.6 to 1.9 eV a molecule (47% to 57% of the mean size). Their spread doesn't show this error, and how it's shared among the steps is unknown.", "A random 162 steps were searched again on PET-MAD alone, about three times as hard and from another seed. In rev-vdW-DF2 its top was over 0.1 eV lower (about 14% of a typical barrier) in 24, and that much higher in 11. Only 10 of the lower ones were converged saddles that lead to the products, and those were at most 0.5 eV lower.", "As a test of the program alone, VASP made r²SCAN+rVV10 single points on the same structures for 1099 steps of smaller fragments without spin. Its barriers differed from our DFT code's by a mean 0.004 eV (0.6% of their mean size), and by at most 0.03."], "outcome": "The top is a saddle that was converged on DFT's forces, with a negative curvature along its mode. DFT relaxations from its two sides gave the structures before and after it. Those could stop at 0.05 eV/Å, so either may be a shelf and no true minimum.", "top_above_the_reactants_eV": {"rev-vdW-DF2": 0.75, "r²SCAN+rVV10": 0.85, "optB88-vdW": 0.77, "RPBE": 1.01, "range": "0.26 eV, 31% of their mean size (0.10 eV without RPBE)"}, "top_above_the_free_molecule_eV": {"rev-vdW-DF2": -0.67, "r²SCAN+rVV10": -0.78, "optB88-vdW": -0.73, "RPBE": 1.07, "range": "1.85 eV, 228% of their mean size (0.11 eV without RPBE)", "signs": "differ, but only by RPBE's"}, "reaction_energy_eV": {"rev-vdW-DF2": -0.82, "r²SCAN+rVV10": -0.86, "optB88-vdW": -0.86, "RPBE": -0.5, "range": "0.36 eV, 47% of their mean size (0.04 eV without RPBE)", "signs": "agree"}, "rates": {"about": "By transition-state theory, at kT/h over the highest in free energy of the top and the two sides, with no tunnelling, diffusion or count of equivalent paths. Where two fragments meet, a constant is per site, and is to be multiplied by both coverages. The adsorbate's atoms vibrate harmonically on a rigid slab, with imaginary modes and those under 50 cm⁻¹ raised to that, which understates the entropy of what is loosely bound.", "°C": [200, 300, 400], "forward": {"rev-vdW-DF2_zero_point_change_to_the_top_eV": -0.16, "rev-vdW-DF2_prefactor_over_the_top_at_300_°C_per_s": "6.2e+12", "log10_rate_constant_per_s": {"rev-vdW-DF2": [6.5, 7.6, 8.5], "r²SCAN+rVV10": [5.4, 6.8, 7.7], "optB88-vdW": [6.3, 7.4, 8.3], "RPBE": [3.7, 5.3, 6.5], "range": [2.8, 2.3, 2.0], "range_without_RPBE": [1.1, 0.8, 0.8]}}, "backward": {"rev-vdW-DF2_zero_point_change_to_the_top_eV": -0.04, "rev-vdW-DF2_prefactor_over_the_top_at_300_°C_per_s": "1.3e+13", "log10_rate_constant_per_s": {"rev-vdW-DF2": [-3.3, -0.4, 1.7], "r²SCAN+rVV10": [-4.7, -1.5, 0.7], "optB88-vdW": [-3.9, -0.9, 1.2], "RPBE": [-2.7, 0.1, 2.1], "range": [2.0, 1.6, 1.4], "range_without_RPBE": [1.4, 1.1, 1.0]}}, "from_the_gas": {"about": "Of an ideal gas that is trapped at every collision, and then either leaves or takes this step, on 15 sites a nm².", "collisions_per_site_and_s_at_10_Pa": [4700.0, 4300.0, 3900.0], "log10_chance_per_collision": {"rev-vdW-DF2": [0.0, -0.3, -0.9], "r²SCAN+rVV10": [0.0, 0.0, -0.4], "optB88-vdW": [0.0, -0.1, -0.6], "RPBE": [-17.2, -15.3, -13.9], "range": [17.2, 15.3, 13.5], "range_without_RPBE": [0.0, 0.3, 0.5]}}}, "in_rev-vdW-DF2": {"apart": {"Zr(CH3O)(MeCp)2(CH3)*": "C to 1 Si and 1 Zr; H to 1 Zr", "Zr(CH3O)(MeCp)2(CH2)*": "C to 1 Si and 1 Zr", "H*": "H to 1 Si and 1 Zr"}, "along_the_path": {"before": {"eV_against_the_top_on_the_structures_mesh": -0.69, "parting_C2–H5_Å": 1.12, "bonded": "C to 1 Si and 1 Zr; H to 1 Zr"}, "top": {"eV_against_the_top_on_the_structures_mesh": 0.0, "parting_C2–H5_Å": 1.57, "bonded": "C to 1 Si and 1 Zr; H to 1 Zr"}, "after": {"eV_against_the_top_on_the_structures_mesh": -1.05, "parting_C2–H5_Å": 2.91, "bonded": "C to 1 Si and 1 Zr; H to 1 Si and 1 Zr"}}, "at_the_top": {"bonds_to_the_slab_Å": {"C2–Si(s)": [1.92], "C2–Zr(s)": [2.49], "H5–Zr(s)": [1.99]}, "own_bonds_Å": {"Zr1–C2": 2.6, "Zr1–H4": 2.35, "Zr1–C10": 2.56, "C6–C10": 1.49, "Zr1–C11": 2.49, "C10–C11": 1.43, "Zr1–C13": 2.54, "C11–C13": 1.43, "Zr1–C15": 2.56, "C13–C15": 1.41, "Zr1–C17": 2.55, "C10–C17": 1.41, "C15–C17": 1.43, "Zr1–C23": 2.61, "C19–C23": 1.5, "Zr1–C24": 2.53, "C23–C24": 1.42, "Zr1–C26": 2.49, "C24–C26": 1.42, "Zr1–C28": 2.52, "C26–C28": 1.42, "Zr1–C30": 2.58, "C23–C30": 1.42, "C28–C30": 1.42, "Zr1–O36": 1.92, "C32–O36": 1.41}, "bader_charge_e": -0.52, "bader_charges_e": {"Zr1": 2.1, "C2": -1.03, "C6": 0.04, "C10": -0.08, "C11": -0.19, "C13": -0.14, "C15": -0.16, "C17": -0.17, "C19": 0.03, "C23": -0.09, "C24": -0.15, "C26": -0.15, "C28": -0.17, "C30": -0.16, "C32": 0.52, "O36": -1.14}, "work_function_eV": {"clean": 4.93, "with_it": 3.36}, "d_band_centre_of_the_bonded_atoms_when_clean_eV": 1.31, "largest_move_of_a_slab_atom_Å": 0.1, "wavenumbers_cm-1": "1159i 24 33 39 44 54 67 68 87 93 114 121 125 135 157 161 171 212 224 242 256 271 309 321 328 332 340 346 391 488 523 532 597 599 608 612 623 626 709 785 788 802 805 823 828 840 841 864 900 905 925 930 965 967 995 1013 1014 1019 1026 1034 1042 1061 1069 1101 1125 1136 1218 1223 1223 1233 1251 1339 1346 1365 1369 1381 1385 1395 1399 1410 1420 1427 1430 1437 1444 1446 1476 1483 1485 2799 2888 2905 2937 2939 2953 2962 2973 2992 3017 3018 3085 3085 3092 3114 3118 3131 3144 3152", "structure_Å": "Zr1 0.00 0.00 3.31; C2 0.89 0.32 0.89; H3 0.48 1.25 1.32; H4 1.51 -0.34 1.54; H5 2.34 0.85 0.58; C6 -2.33 -2.66 3.87; H7 -2.80 -2.42 2.90; H8 -2.49 -3.73 4.05; H9 -2.85 -2.10 4.66; C10 -0.87 -2.35 3.86; C11 -0.09 -1.88 4.95; H12 -0.47 -1.68 5.95; C13 1.28 -1.82 4.54; H14 2.13 -1.53 5.16; C15 1.34 -2.18 3.18; H16 2.23 -2.25 2.56; C17 0.01 -2.49 2.76; H18 -0.28 -2.81 1.76; C19 -1.00 3.50 3.15; H20 -1.91 3.64 3.75; H21 -0.54 4.48 2.98; H22 -1.32 3.13 2.15; C23 -0.04 2.56 3.82; C24 -0.27 1.84 5.03; H25 -1.19 1.87 5.61; C26 0.90 1.11 5.36; H27 1.04 0.50 6.24; C28 1.86 1.35 4.34; H29 2.87 0.95 4.29; C30 1.27 2.24 3.40; H31 1.77 2.64 2.51; C32 -3.20 0.73 3.17; H33 -3.42 1.50 2.41; H34 -3.34 1.17 4.17; H35 -3.92 -0.10 3.03; O36 -1.88 0.27 3.02; Zr(s) 1.64 1.51 -1.16; Si(s) -0.13 -0.56 -0.48"}}, "notes": ["Zr(CH3O)(MeCp)2(CH3)* is taken as it lands from the gas, with no full bond from its Zr to the slab. A form with one may be much lower, and may be the one in which it lands on another face.", "Whatever has over nine atoms other than H is in a wider cell than the rest. Each energy is taken against its own cell's clean slab."], "run_times": ["a search for a fragment's poses with the learned potential PET-MAD (126 atoms): 1,315 s on 16 vCPUs (Intel Xeon).", "a search for a step's saddles with the learned potential PET-MAD (126 atoms): 1,633 s on 16 vCPUs (Intel Xeon).", "rev-vdW-DF2 search for a saddle and its ends in our DFT code, with the learned potential PET-MAD choosing the steps, 2 runs (126 atoms): 485 to 3,504 s each on 16 vCPUs (AMD EPYC, Intel Xeon).", "rev-vdW-DF2 relaxation of a slab in our DFT code (90 atoms): 52 s on 16 vCPUs (AMD EPYC).", "rev-vdW-DF2 single point on a slab in our DFT code, with a search for lower electronic states, 3 runs (90 to 126 atoms): 37 to 486 s each on 16 vCPUs (AMD EPYC, Intel Xeon).", "r²SCAN+rVV10 single point on a slab in our DFT code, with a search for lower electronic states, 2 runs (90 to 126 atoms): 193 to 337 s each on 16 vCPUs (Intel Xeon).", "optB88-vdW single point on a slab in our DFT code, with a search for lower electronic states, 2 runs (90 to 126 atoms): 37 to 44 s each on 16 vCPUs (AMD EPYC, Intel Xeon).", "RPBE single point on a slab in our DFT code, with a search for lower electronic states, 2 runs (90 to 126 atoms): 56 to 101 s each on 16 vCPUs (Intel Xeon).", "searches for saddles and their ends with a learned potential, and not DFT (126 atoms): 30 s on one shared H100.", "rev-vdW-DF2 force constants of an adsorbate by finite differences in our DFT code, 6 runs (126 atoms): 607 to 1,540 s each on 16 vCPUs (AMD EPYC, Intel Xeon)."]}